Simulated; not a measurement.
{"formula": "SrCuAs", "space_group": "P6_3/mmc", "property": "point defect", "of": {"defect": "V on Cu's site"}, "method": {"name": "r²SCAN supercell at one k-point, searched from several starting structures in PBEsol, corrected for its size, and set against HSE06's band edges", "program": "VASP 6.6.1, with our DFT code for the band edges and the permittivity, and pydefect 0.10.1 for the correction", "known_error": "Twenty-nine levels of Ti to Cu, nearly all in tetrahedral semiconductors, were 0.2 eV from measured ones on average, but both in gaps of over 3.5 eV were 0.8 too high; formation energies were 0.5 eV off for Schottky and Frenkel pairs, nearly all in halides, and a like calculation of neutral oxygen vacancies was 0.8 eV off."}, "notes": ["Charges from +4 to 0 were calculated, in a supercell of 48 atoms whose images lie 11.2 Å apart. There, at one mean-value k-point, away from Γ, VASP relaxed 28 defect structures with PBEsol, and then, with r²SCAN, the best at each charge that the defect held. A relaxation stops, often at its first step in the second functional, once it is predicted to gain under 4 meV more in the first or 8 meV in the second, and that gain is counted. One that runs out of steps may have up to 50 meV left. The size correction (after Kumagai and Oba) uses a static permittivity of 16.5 to 19.2 by axis.", "Only the nearest neighbours are listed, so longer bonds may be left out."], "caution": "Some of these results are doubtful; see the notes after them.", "values": {"host_band_gap_eV": 0.54, "stable_charges": [0], "further_charges_may_be_stable": true, "transition_levels": [], "formation_energy_with_fermi_level_at_valence_band_top_eV": {"+1": 1.55, "0": 1.5}, "formation_energy_with_fermi_level_in_mid_gap_eV": 1.5, "growth_for_these_energies": {"favours_the_defect": "most", "chemical_potentials_from_elements_at_0_K_eV": {"V": -0.12, "Cu": 0.0}, "in_equilibrium_with": ["solid Sr₃As₂ (structure by analogy)", "solid V₃As from the Materials Project"]}, "unpaired_electrons": {"0": 4}}, "structure": {"cell": {"a": 4.248, "c": 8.566}, "sites": [["Sr", "2a", 0, 0, 0], ["Cu", "2c", "1/3", "2/3", 0.25], ["As", "2d", "1/3", "2/3", 0.75]], "relaxed_in": "r²SCAN", "starting_structure": "a calculated one from the Materials Project"}, "ground_state": {"method": "r²SCAN", "program": "our DFT code", "energy_above_hull_meV_per_atom": 0, "magnetic_order": "none"}, "notes_on_the_results": {"notes": ["Aligned by the mean electrostatic potential, HSE06's valence-band top lies 0.31 eV below r²SCAN's, and its conduction-band bottom 0.13 eV above r²SCAN's, whose gap is 0.10 eV with the supercell's settings. Unless it is said below, a deep level stays put while those edges move, so its depth changes by that edge's shift.", "The defect is neutral at every Fermi level, with no level in the gap. No positive state was found to be stable in the gap (though the crossing (+1/0) lies only 0.05 eV inside the valence band).", "At a charge of 0, with four unpaired electrons and 88% of the atoms' spin on one V, it has 3 As at 2.53 to 2.57 Å, where Cu had 3 As at 2.45 Å.", "Where V has a partly filled d or f shell, its levels are less sure, since r²SCAN misplaces such a shell. No run was made at a negative charge, since the search stops where PBEsol shows no level of the defect's own for more electrons, so such a state isn't ruled out.", "These numbers aren't settled, and are only for information. With the Fermi level at the valence-band top, the formation energy came out at 5.08 eV at a charge of +4.", "The remaining notes are on the crystal's structure and ground state.", "In r²SCAN, a gap as narrow as this crystal's is often half the real one, or less."]}, "run_times": {"this_property": ["Our DFT code, r²SCAN single point (6 atoms, 81 k-points): 6 s on 4 vCPUs (AMD EPYC).", "Our DFT code, HSE06 single point with band energies, 2 runs (6 atoms, 196 k-points): 44 s (bands at 3 k-points) and 57 s (bands at 1 k-point) on 16 vCPUs (AMD EPYC).", "Our DFT code, r²SCAN single point with band energies (6 atoms, 196 k-points, bands at 4 k-points): 8 s on 4 vCPUs (AMD EPYC).", "Our DFT code, r²SCAN DFPT Γ-point phonons, permittivity and Born charges with their ground state (6 atoms, 405 k-points, further k-points of its own for the field's response): 66 s on 16 vCPUs (AMD EPYC).", "pydefect, finite-size charge corrections, 26 runs: 2 to 3 s each on 4 vCPUs, summing to 55 s.", "Its runs, timed or not, include those on the perfect crystal, and any on an element, but not those behind its hull of competing phases."]}}